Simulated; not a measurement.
{"formula": "V2NiIr9", "space_group": "P4/mmm", "property": "magnetic ground state among collinear orders", "method": {"name": "r²SCAN", "program": "dft", "known_error": "On metals of V to Ni other than oxides and halides in our tests, it told rightly whether a magnet has a net moment or is an antiferromagnet in 82 of 96, made strong magnets' net moments 14% too large on average, and gave moments to 13 of 22 that have no magnetic order. Its competing phases and elements may have used any of our builds. Put on one zero, their energies agreed within 0.13 meV per atom in nine of ten, but about one magnetic run in fifty ended in another state."}, "notes": ["The moments are spins alone, and a site's is that within a sphere whose radius is about 0.4 of its atom's shortest bond.", "The values with spin–orbit coupling rest on a further run, with no atom moved and the spins started along c. All the others leave it out.", "Plain r²SCAN's moments in the antiferromagnetic metals that we tested were about right where the measured ones are large, but 1 to 2 μB too high where those are about 2 μB or less. Plain r²SCAN also gives moments, small or large, to many metals that have no magnetic order."], "caution": "Some of these results are doubtful; see the notes after them.", "values": {"magnetic_order": "antiferromagnetic", "kind_of_order_is_decided_in_this_method": false, "net_moment_μB_per_formula_unit": 0.0, "site_moments_μB": {"Ni": [0.51, -0.51]}, "with_spin_orbit": {"sizes_of_spin_moments_μB": {"Ni": 0.36}}, "without_it_on_the_same_k_points": {"sizes_of_spin_moments_μB": {"Ni": 0.38}}, "list_of_orders": [{"order": "the ground state's order (spins opposed in half of the Ni–Ni pairs at 3.80 Å and all at 11.39 Å)", "energy_meV_per_magnetic_atom": -5.7}, {"order": "spins opposed in none of the Ni–Ni pairs at 3.80 Å and all at 11.39 Å (0.3 μB on Ni)", "energy_meV_per_magnetic_atom": -3.5}, {"order": "no moments", "energy_meV_per_magnetic_atom": 0}]}, "structure": {"cell": {"a": 3.8, "c": 11.386}, "sites": [["V", "2g", 0, 0, 0.3274], ["Ni", "1a", 0, 0, 0], ["Ir", "1c", 0.5, 0.5, 0], ["Ir", "2e", 0, 0.5, 0.5], ["Ir", "2h", 0.5, 0.5, 0.3339], ["Ir", "4i", 0, 0.5, 0.1687]], "relaxed_in": "r²SCAN", "starting_structure": "a calculated one from the Alexandria database"}, "ground_state": {"method": "r²SCAN", "program": "dft", "energy_above_hull_meV_per_atom": 29}, "notes_on_the_results": {"notes": ["By their coarse meshes of k-points, the list's energies can be several meV off.", "The magnetic order is undecided, since the lowest states are too close to rank with confidence. One of them has a net moment of 0.4 μB per formula unit, and the values are for another. Spins are opposed in half of the Ni–Ni pairs at 3.80 Å and in all at 5.37 Å. The spins form alternating (101) layers, 3.6 Å apart. DFT often gives a metal weak moments that the real one lacks, so this one's may not be real.", "This is the lowest state found from 15 collinear starts. The list's distances and energies, per Ni, are from rougher runs with fewer k-points, on the structure relaxed from parallel spins. With the full k-points, and relaxed only where that promised a gain, this state lies 5.5 meV per Ni below the state without moments. Relaxing this order promised next to no gain, so its structure is the one to which the parallel start relaxed."]}}